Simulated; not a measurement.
{"formula": "Li4RhPdTl2", "space_group": "P-4m2", "property": "electric field gradients and quadrupole couplings", "method": {"name": "r²SCAN", "program": "our DFT code", "known_error": "In our tests on 74 crystals, 83 quadrupole couplings of various elements lay typically 10% from the measured ones, and within 25% four times in five, though small ones can be far off."}, "notes": ["The gradients are for atoms at rest. Vzz is the tensor's principal value of largest size. A coupling is the size of eQVzz/h, for the isotope's tabulated quadrupole moment Q (Stone, IAEA, INDC(NDS)-0833, 2021). A site's number counts its element's sites in the structure's order.", "Spin–orbit coupling is left out, which can move the gradients at and beside Tl. In our tests it moved some heavy elements' by next to nothing, and Bi's in Bi₂Se₃ by over half.", "The gradient at Pd is what is left of large parts that cancel. In our repeats of gradients over 0.3 × 10²¹ V/m² that passed our other checks, our DFT code's and VASP's sizes differed by over a quarter at 3 of 36 sites of Pd and 12 of 55 of Pt.", "We haven't compared a gradient at Tl with measurement, so the known error doesn't cover it."], "caution": "Some of these results are doubtful; see the notes after them.", "values": {"sites": {"Li1": {"Vzz_1e21_V_per_m2": 0.05, "asymmetry": 0.0, "Vzz_axis": "along c", "isotope": "7Li", "quadrupole_coupling_size_MHz": 0.048, "highest_NQR_line_MHz": 0.024}, "Li2": {"Vzz_1e21_V_per_m2": -0.05, "asymmetry": 0.0, "Vzz_axis": "along c", "isotope": "7Li", "quadrupole_coupling_size_MHz": 0.045, "highest_NQR_line_MHz": 0.022}, "Li3": {"Vzz_1e21_V_per_m2": -0.02}, "Rh": {"Vzz_1e21_V_per_m2": -0.51, "asymmetry": 0.0}, "Pd": {"Vzz_1e21_V_per_m2": 0.53, "asymmetry": 0.0, "isotope": "105Pd", "quadrupole_coupling_size_MHz": 8.39, "highest_NQR_line_MHz": 2.52}, "Tl": {"Vzz_1e21_V_per_m2": -9.79, "asymmetry": 0.94}}}, "structure": {"cell": {"a": 4.513, "c": 6.384}, "sites": [["Li", "1a", 0, 0, 0], ["Li", "1c", 0.5, 0.5, 0.5], ["Li", "2g", 0, 0.5, 0.2506], ["Rh", "1b", 0.5, 0.5, 0], ["Pd", "1d", 0, 0, 0.5], ["Tl", "2g", 0, 0.5, 0.7589]], "relaxed_in": "r²SCAN", "starting_structure": "a calculated one from the Open Quantum Materials Database"}, "ground_state": {"method": "r²SCAN", "program": "our DFT code", "energy_above_hull_meV_per_atom": 0, "magnetic_order": "none"}, "notes_on_the_results": {"notes": ["At Rh, Pd and Tl, a coarser mesh of k-points may change the gradient by up to a quarter, or by 0.04 × 10²¹ V/m² where it is small.", "At Li3 the asymmetry comes out as 0.86, with Vzz at right angles to c, and 7Li's coupling and highest NQR line as 0.018 and 0.01 MHz. Only Vzz is given as a value, and it shows only that the gradient is near zero, since in a metal so small a one may be mostly the k-mesh's noise.", "Where the asymmetry is near 1, Vzz's sign and axis say little."]}, "run_times": {"this_property": ["Our DFT code, r²SCAN single point with electric field gradients (8 atoms, 2,916 k-points): 18 s on 16 vCPUs (Intel Xeon).", "Our DFT code, r²SCAN single point with electric field gradients (8 atoms, 1,372 k-points): 44 s on 4 vCPUs (Intel Xeon).", "Together these used 7.7 vCPU-minutes."]}}